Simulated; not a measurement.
{"formula": "RbMg2Cd2Sb3", "space_group": "P-4m2", "property": "spin–orbit splittings at the band edges", "method": {"name": "r²SCAN with spin–orbit coupling", "program": "dft", "known_error": "In our tests on 11 semiconductors with no atom heavier than tellurium, r²SCAN's split-off energies were typically 5% under the measured ones (in Carrier and Wei, arXiv:cond-mat/0403409), while its gaps are usually too narrow, and its spin splittings have had only one test against measurement (Sakano et al., arXiv:1205.3005)."}, "notes": ["The bands, and so the gap, were made self-consistent with spin–orbit coupling, with no atom moved.", "Coordinates of k are in the reciprocal axes of the conventional cell.", "The remaining notes are on the crystal's structure and ground state.", "Without spin–orbit coupling, a narrow gap in r²SCAN+rVV10 of a compound of Sb, Te, Hg or Tl can be too wide as well as too narrow.", "With spin–orbit coupling a gap in r²SCAN+rVV10 is usually too narrow, so it needn't be nearer the real one than the gap without."], "structure": {"cell": {"a": 4.673, "c": 11.228}, "sites": [["Rb", "1a", 0, 0, 0], ["Mg", "2g", 0, 0.5, 0.3349], ["Cd", "2g", 0, 0.5, 0.6655], ["Sb", "1d", 0, 0, 0.5], ["Sb", "2f", 0.5, 0.5, 0.1904]], "relaxed_in": "r²SCAN+rVV10", "starting_structure": "a calculated one from the Open Quantum Materials Database"}, "values": {"r²SCAN_gap_without_the_coupling_eV": 0.81, "r²SCAN_gap_with_the_coupling_eV": 0.65, "valence_top_at": "near k = (0.01, 0.01, 0.01)", "conduction_bottom_at": "near k = (0, 0, 0.33)", "valence_spin_splitting_meV": 13, "valence_spin_splitting_coefficient_α_eV_Å": 0.24, "conduction_spin_splitting_meV": 0}, "ground_state": {"method": "r²SCAN+rVV10", "program": "dft", "energy_above_hull_meV_per_atom": 0, "magnetic_order": "none"}, "notes_on_the_results": {"notes": ["Without the coupling, neither edge is a threefold level that lies clear of the other bands, so no split-off energy is given.", "Spins at the valence edge: the band's two branches lie 13 meV apart. The edge lies 0.027 Å⁻¹ from Γ, where time reversal makes them meet, and 2.0 meV higher than the band there. Near Γ they part by 2αk, with a linear coefficient α of 0.24 eV Å across [0 0 1] and next to nothing along it. The spins turn the opposite way to k as k goes round the point, in Dresselhaus's pattern. Their component along any one axis makes up at most 50% of their squared length, with each direction of k weighted by its splitting squared. Rashba's pattern makes up 0% of the spins' squared length, with the same weights.", "Spins at the conduction edge: the band's two branches lie within 1 meV of each other. The edge lies 0.093 Å⁻¹ from Z, where time reversal makes them meet, and 1.4 meV lower than the band there. That is more than the splitting, so the edge has been moved by something else, and no linear coefficient describes it. Close to Z the band's branches part by 2αk, with α of 0.15 eV Å across [0 0 1] and next to nothing along it, which doesn't count as the edge's."]}, "run_times": {"this_property": ["r²SCAN single point, 2 runs (8 atoms): 11 s (36 k-points) and 22 s (192 k-points) on 4 vCPUs (Intel Xeon).", "r²SCAN single point with band energies, 2 runs (8 atoms, 100 k-points): 16 s (bands at 20 k-points) and 33 s (bands at 70 k-points) on 4 vCPUs (Intel Xeon).", "r²SCAN+SOC single point with band energies (8 atoms, 64 k-points, with a search for the band edges over many further k-points): 74 s on 16 vCPUs (Intel Xeon).", "Together these used 25 vCPU-minutes."]}}